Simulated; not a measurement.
{"formula": "Bi2O2(TeO3)", "space_group": "Aem2", "property": "Raman spectrum", "method": {"name": "harmonic modes at Γ, from force constants by displacements in r²SCAN+rVV10, and Born charges and Raman tensors by perturbation theory in r²SCAN, with Placzek's formula for a powder's areas at 532 nm and 300 K, off resonance", "program": "The DFT code, with our own scripts for the modes, their symmetries and their areas", "known_error": "In our tests on 40 insulators, half of 110 measured Raman lines were met within 1.4%, and nine in ten within 7%; the line of largest area was the one that is measured strongest in 8 of 10 crystals (whose spectra we took from memory), and no efficiency was set against a measured one."}, "notes": ["Strongest means of largest area. Widths aren't calculated, and a narrow line may stand taller.", "Only a few kinds of bond are examined in naming a mode's motion, so it may also stretch others.", "Polar modes are given at their transverse frequencies, with only the Raman area that is scattered within about 15 cm⁻¹ of those. Their longitudinal and oblique waves scatter at other frequencies, and are left out of the lines, the total and the shares.", "The vibrations are calculated without spin–orbit coupling, which can shift them with such heavy atoms.", "The remaining notes are on the crystal's structure and ground state.", "Without spin–orbit coupling, a wide gap in r²SCAN+rVV10 of an oxide of Bi is typically within about 10% of the measured edge of absorption."], "caution": "Some of these results are doubtful; see the notes after them.", "values": {"lines_allowed_by_symmetry": 93, "strongest_line_cm-1": 766, "strongest_line_percent_of_area": 25, "strongest_line_efficiency_1e-9_per_cm_per_sr": 850, "total_efficiency_1e-9_per_cm_per_sr": 3400, "lines": [{"frequency_cm-1": 31, "symmetry": "B2", "area_percent_of_strongest": null, "kinetic_energy_and_motion": "Bi 70%, O 18%"}, {"frequency_cm-1": 49, "symmetry": "B1", "area_percent_of_strongest": null, "kinetic_energy_and_motion": "Bi 64%, Te 24%"}, {"frequency_cm-1": 51, "symmetry": "A2", "area_percent_of_strongest": 4, "kinetic_energy_and_motion": "Bi 80%, O 15%"}, {"frequency_cm-1": 55, "symmetry": "A1", "area_percent_of_strongest": 5, "kinetic_energy_and_motion": "Bi 60%, Te 21%, O 19%"}, {"frequency_cm-1": 57, "symmetry": "B2", "area_percent_of_strongest": 3, "kinetic_energy_and_motion": "Bi 69%, Te 17%"}, {"frequency_cm-1": 59, "symmetry": "B1", "area_percent_of_strongest": 3, "kinetic_energy_and_motion": "Bi 76%"}, {"frequency_cm-1": 62, "symmetry": "A2", "area_percent_of_strongest": "<1", "kinetic_energy_and_motion": "Bi 54%, Te 24%, O 23%"}, {"frequency_cm-1": 63, "symmetry": "A1", "area_percent_of_strongest": 3, "kinetic_energy_and_motion": "Bi 86%"}, {"frequency_cm-1": 63, "symmetry": "B2", "area_percent_of_strongest": "<1", "kinetic_energy_and_motion": "Bi 53%, O 35%"}, {"frequency_cm-1": 68, "symmetry": "A2", "area_percent_of_strongest": "<1", "kinetic_energy_and_motion": "O 40%, Te 36%, Bi 24%"}, {"frequency_cm-1": 71, "symmetry": "A1", "area_percent_of_strongest": 3, "kinetic_energy_and_motion": "Bi 69%, O 27%"}, {"frequency_cm-1": 74, "symmetry": "A2", "area_percent_of_strongest": 4, "kinetic_energy_and_motion": "Bi 81%"}, {"frequency_cm-1": 76, "symmetry": "B1", "area_percent_of_strongest": "<1", "kinetic_energy_and_motion": "Bi 80%"}, {"frequency_cm-1": 77, "symmetry": "B2", "area_percent_of_strongest": 1, "kinetic_energy_and_motion": "O 58%, Te 26%, Bi 16%"}, {"frequency_cm-1": 81, "symmetry": "B2", "area_percent_of_strongest": 8, "kinetic_energy_and_motion": "Te 41%, O 36%, Bi 24%"}, {"frequency_cm-1": 83, "symmetry": "A1", "area_percent_of_strongest": 3, "kinetic_energy_and_motion": "O 49%, Te 34%, Bi 17%"}, {"frequency_cm-1": 84, "symmetry": "B1", "area_percent_of_strongest": 1, "kinetic_energy_and_motion": "Bi 78%"}, {"frequency_cm-1": 87, "symmetry": "A2", "area_percent_of_strongest": 3, "kinetic_energy_and_motion": "O 57%, Te 29%"}, {"frequency_cm-1": 89, "symmetry": "B1", "area_percent_of_strongest": 1, "kinetic_energy_and_motion": "Bi 67%, O 20%"}, {"frequency_cm-1": 96, "symmetry": "A2", "area_percent_of_strongest": 1, "kinetic_energy_and_motion": "Bi 52%, O 43%"}, {"frequency_cm-1": 101, "symmetry": "A1", "area_percent_of_strongest": 29, "kinetic_energy_and_motion": "Bi 67%, Te 17%, O 16%"}, {"frequency_cm-1": 103, "symmetry": "B1", "area_percent_of_strongest": 12, "kinetic_energy_and_motion": "Bi 51%, O 32%, Te 16%"}, {"frequency_cm-1": 108, "symmetry": "B1", "area_percent_of_strongest": 5, "kinetic_energy_and_motion": "Bi 45%, Te 29%, O 26%"}, {"frequency_cm-1": 112, "symmetry": "A1", "area_percent_of_strongest": 13, "kinetic_energy_and_motion": "Bi 72%"}, {"frequency_cm-1": 113, "symmetry": "A2", "area_percent_of_strongest": 2, "kinetic_energy_and_motion": "Bi 50%, Te 30%, O 20%"}, {"frequency_cm-1": 114, "symmetry": "A1", "area_percent_of_strongest": 17, "kinetic_energy_and_motion": "Te 56%, O 23%, Bi 21%"}, {"frequency_cm-1": 115, "symmetry": "B1", "area_percent_of_strongest": 9, "kinetic_energy_and_motion": "O 47%, Te 46%"}, {"frequency_cm-1": 119, "symmetry": "B2", "area_percent_of_strongest": 2, "kinetic_energy_and_motion": "O 46%, Te 38%, Bi 15%"}, {"frequency_cm-1": 123, "symmetry": "B2", "area_percent_of_strongest": 4, "kinetic_energy_and_motion": "Bi 59%, O 26%, Te 15%"}, {"frequency_cm-1": 127, "symmetry": "A2", "area_percent_of_strongest": "<1", "kinetic_energy_and_motion": "Te 58%, O 23%, Bi 19%"}, {"frequency_cm-1": 133, "symmetry": "A1", "area_percent_of_strongest": 7, "kinetic_energy_and_motion": "O 43%, Bi 28%, Te 28%"}, {"frequency_cm-1": 133, "symmetry": "B1", "area_percent_of_strongest": 6, "kinetic_energy_and_motion": "O 49%, Bi 28%, Te 23%"}, {"frequency_cm-1": 139, "symmetry": "A1", "area_percent_of_strongest": 3, "kinetic_energy_and_motion": "Bi 72%, O 20%"}, {"frequency_cm-1": 140, "symmetry": "B2", "area_percent_of_strongest": 3, "kinetic_energy_and_motion": "Bi 46%, O 31%, Te 24%"}, {"frequency_cm-1": 144, "symmetry": "B1", "area_percent_of_strongest": 3, "kinetic_energy_and_motion": "Bi 75%, Te 16%"}, {"frequency_cm-1": 146, "symmetry": "A2", "area_percent_of_strongest": "<1", "kinetic_energy_and_motion": "Bi 89%"}, {"frequency_cm-1": 152, "symmetry": "A1", "area_percent_of_strongest": 3, "kinetic_energy_and_motion": "Bi 47%, O 35%, Te 18%"}, {"frequency_cm-1": 155, "symmetry": "B1", "area_percent_of_strongest": "<1", "kinetic_energy_and_motion": "O 61%, Bi 26%"}, {"frequency_cm-1": 160, "symmetry": "B2", "area_percent_of_strongest": "<1", "kinetic_energy_and_motion": "O 59%, Te 29%"}, {"frequency_cm-1": 161, "symmetry": "A2", "area_percent_of_strongest": "<1", "kinetic_energy_and_motion": "O 69%, Te 29%"}, {"frequency_cm-1": 166, "symmetry": "A1", "area_percent_of_strongest": 3, "kinetic_energy_and_motion": "O 65%, Bi 25%"}, {"frequency_cm-1": 180, "symmetry": "B2", "area_percent_of_strongest": 1, "kinetic_energy_and_motion": "O 88%"}, {"frequency_cm-1": 184, "symmetry": "A2", "area_percent_of_strongest": 2, "kinetic_energy_and_motion": "O 69%, Bi 18%"}, {"frequency_cm-1": 196, "symmetry": "A1", "area_percent_of_strongest": 5, "kinetic_energy_and_motion": "O 80%"}, {"frequency_cm-1": 206, "symmetry": "B2", "area_percent_of_strongest": "<1", "kinetic_energy_and_motion": "O 64%, Bi 35%"}, {"frequency_cm-1": 211, "symmetry": "B2", "area_percent_of_strongest": 2, "kinetic_energy_and_motion": "O 75%"}, {"frequency_cm-1": 211, "symmetry": "A2", "area_percent_of_strongest": 6, "kinetic_energy_and_motion": "O 88%"}, {"frequency_cm-1": 228, "symmetry": "B1", "area_percent_of_strongest": 3, "kinetic_energy_and_motion": "O 79%, Te 17%"}, {"frequency_cm-1": 235, "symmetry": "A1", "area_percent_of_strongest": 17, "kinetic_energy_and_motion": "O 70%, Bi 29%"}, {"frequency_cm-1": 240, "symmetry": "A2", "area_percent_of_strongest": "<1", "kinetic_energy_and_motion": "O 94%"}, {"frequency_cm-1": 248, "symmetry": "B2", "area_percent_of_strongest": 5, "kinetic_energy_and_motion": "O 94%"}, {"frequency_cm-1": 251, "symmetry": "B1", "area_percent_of_strongest": 3, "kinetic_energy_and_motion": "O 91%"}, {"frequency_cm-1": 267, "symmetry": "B1", "area_percent_of_strongest": "<1", "kinetic_energy_and_motion": "O 92%"}, {"frequency_cm-1": 276, "symmetry": "A2", "area_percent_of_strongest": "<1", "kinetic_energy_and_motion": "O 95%"}, {"frequency_cm-1": 276, "symmetry": "A1", "area_percent_of_strongest": 8, "kinetic_energy_and_motion": "O 91%"}, {"frequency_cm-1": 277, "symmetry": "B2", "area_percent_of_strongest": 4, "kinetic_energy_and_motion": "O 94%"}, {"frequency_cm-1": 291, "symmetry": "A1", "area_percent_of_strongest": 1, "kinetic_energy_and_motion": "O 86%"}, {"frequency_cm-1": 292, "symmetry": "B1", "area_percent_of_strongest": 2, "kinetic_energy_and_motion": "O 94%"}, {"frequency_cm-1": 296, "symmetry": "A1", "area_percent_of_strongest": 5, "kinetic_energy_and_motion": "O 93%"}, {"frequency_cm-1": 313, "symmetry": "B1", "area_percent_of_strongest": 2, "kinetic_energy_and_motion": "O 90%"}, {"frequency_cm-1": 318, "symmetry": "A2", "area_percent_of_strongest": "<1", "kinetic_energy_and_motion": "O 94%"}, {"frequency_cm-1": 322, "symmetry": "B2", "area_percent_of_strongest": "<1", "kinetic_energy_and_motion": "O 94%"}, {"frequency_cm-1": 342, "symmetry": "A1", "area_percent_of_strongest": 9, "kinetic_energy_and_motion": "O 98%"}, {"frequency_cm-1": 349, "symmetry": "B1", "area_percent_of_strongest": 3, "kinetic_energy_and_motion": "O 90%"}, {"frequency_cm-1": 350, "symmetry": "B1", "area_percent_of_strongest": 1, "kinetic_energy_and_motion": "O 95%"}, {"frequency_cm-1": 352, "symmetry": "A2", "area_percent_of_strongest": 2, "kinetic_energy_and_motion": "O 86%"}, {"frequency_cm-1": 357, "symmetry": "B2", "area_percent_of_strongest": 3, "kinetic_energy_and_motion": "O 91%"}, {"frequency_cm-1": 369, "symmetry": "A1", "area_percent_of_strongest": 5, "kinetic_energy_and_motion": "O 89%"}, {"frequency_cm-1": 394, "symmetry": "A1", "area_percent_of_strongest": "<1", "kinetic_energy_and_motion": "O 98%"}, {"frequency_cm-1": 397, "symmetry": "B2", "area_percent_of_strongest": "<1", "kinetic_energy_and_motion": "O 98%"}, {"frequency_cm-1": 430, "symmetry": "A2", "area_percent_of_strongest": "<1", "kinetic_energy_and_motion": "O 99%"}, {"frequency_cm-1": 434, "symmetry": "B2", "area_percent_of_strongest": "<1", "kinetic_energy_and_motion": "O 97%"}, {"frequency_cm-1": 467, "symmetry": "B1", "area_percent_of_strongest": "<1", "kinetic_energy_and_motion": "O 99%"}, {"frequency_cm-1": 498, "symmetry": "A2", "area_percent_of_strongest": "<1", "kinetic_energy_and_motion": "O 98%"}, {"frequency_cm-1": 518, "symmetry": "A1", "area_percent_of_strongest": 2, "kinetic_energy_and_motion": "O 96%"}, {"frequency_cm-1": 519, "symmetry": "A2", "area_percent_of_strongest": "<1", "kinetic_energy_and_motion": "O 98%"}, {"frequency_cm-1": 521, "symmetry": "B1", "area_percent_of_strongest": "<1", "kinetic_energy_and_motion": "O 95%"}, {"frequency_cm-1": 567, "symmetry": "B1", "area_percent_of_strongest": "<1", "kinetic_energy_and_motion": "O 98%"}, {"frequency_cm-1": 586, "symmetry": "B2", "area_percent_of_strongest": "<1", "kinetic_energy_and_motion": "O 97%"}, {"frequency_cm-1": 623, "symmetry": "A1", "area_percent_of_strongest": 8, "kinetic_energy_and_motion": "O 91%; stretches Te–O"}, {"frequency_cm-1": 628, "symmetry": "B1", "area_percent_of_strongest": 3, "kinetic_energy_and_motion": "O 97%"}, {"frequency_cm-1": 643, "symmetry": "B1", "area_percent_of_strongest": 1, "kinetic_energy_and_motion": "O 88%; stretches Te–O"}, {"frequency_cm-1": 646, "symmetry": "B2", "area_percent_of_strongest": 4, "kinetic_energy_and_motion": "O 89%; stretches Te–O"}, {"frequency_cm-1": 649, "symmetry": "A2", "area_percent_of_strongest": "<1", "kinetic_energy_and_motion": "O 90%; stretches Te–O"}, {"frequency_cm-1": 656, "symmetry": "A1", "area_percent_of_strongest": 3, "kinetic_energy_and_motion": "O 93%"}, {"frequency_cm-1": 665, "symmetry": "B2", "area_percent_of_strongest": 5, "kinetic_energy_and_motion": "O 89%; stretches Te–O"}, {"frequency_cm-1": 670, "symmetry": "A2", "area_percent_of_strongest": 2, "kinetic_energy_and_motion": "O 89%; stretches Te–O"}, {"frequency_cm-1": 701, "symmetry": "B1", "area_percent_of_strongest": 2, "kinetic_energy_and_motion": "O 90%; stretches Te–O"}, {"frequency_cm-1": 737, "symmetry": "B2", "area_percent_of_strongest": 2, "kinetic_energy_and_motion": "O 93%; stretches Te–O"}, {"frequency_cm-1": 739, "symmetry": "A1", "area_percent_of_strongest": 3, "kinetic_energy_and_motion": "O 90%; stretches Te–O"}, {"frequency_cm-1": 740, "symmetry": "A2", "area_percent_of_strongest": 2, "kinetic_energy_and_motion": "O 93%; stretches Te–O"}, {"frequency_cm-1": 754, "symmetry": "B1", "area_percent_of_strongest": 4, "kinetic_energy_and_motion": "O 94%; stretches Te–O"}, {"frequency_cm-1": 766, "symmetry": "A1", "area_percent_of_strongest": 100, "kinetic_energy_and_motion": "O 93%; stretches Te–O"}], "optical_modes_by_where_symmetry_allows_them": {"Raman": "22A2", "Raman and infrared": "24A1 + 25B1 + 22B2"}, "mean_electronic_permittivity": 5.15}, "structure": {"cell": {"a": 11.542, "b": 16.442, "c": 5.497}, "sites": [["Bi", "4c", 0.1208, 0.25, 0], ["Bi", "4c", 0.3763, 0.25, 0.4822], ["Bi", "8d", 0.1088, 0.085, 0.4682], ["Te", "8d", 0.3685, 0.0797, 0.9602], ["O", "4a", 0, 0, 0.2671], ["O", "4c", 0.2095, 0.25, 0.3492], ["O", "8d", 0.0186, 0.1606, 0.1884], ["O", "8d", 0.2349, 0.0454, 0.1216], ["O", "8d", 0.2965, 0.1593, 0.7682], ["O", "8d", 0.4336, 0.1449, 0.2061]], "relaxed_in": "r²SCAN+rVV10", "starting_structure": "a measured one from the Crystallography Open Database"}, "ground_state": {"method": "r²SCAN+rVV10", "program": "dft", "energy_above_hull_meV_per_atom": 0, "magnetic_order": "none"}, "notes_on_the_results": {"notes": ["Its lines under 50 cm⁻¹ aren't counted among the strongest, in the shares or in the efficiencies. They lie close to the laser's own line, and their areas go nearly as the inverse square of an unsure frequency. As calculated, and in percent of the strongest line above 50 cm⁻¹, those areas are 1 at 31 and 3 at 49 cm⁻¹.", "In the vibration at 766 cm⁻¹, with the largest move of an atom taken as 0.1 Å, the first-order changes of length include +0.05 to +0.11 Å for Te–O (1.87 to 1.88 Å long) and −0.06 to +0.01 Å for Bi–O (2.06 to 2.39 Å long, and changing most at 2.35).", "For the three strongest lines above 50 cm⁻¹, the sites with at least 15% of the kinetic energy are: O4 (45%) and O5 (35%) in the A1 line at 766 cm⁻¹; Bi2 (29%), Bi3 (21%), Te (17%) and Bi1 (17%) in the A1 line at 101 cm⁻¹; O3 (58%) and Bi1 (19%) in the A1 line at 235 cm⁻¹. An element's sites are numbered in the structure's order.", "With a least direct gap of only 2.48 eV in r²SCAN+rVV10, the Raman strengths are rough, and in our test a gap of 1.2 eV gave ZnO the wrong strongest line. They grow fast as a gap narrows, so any error in the gap shows in them, and a laser of 2.33 eV that is near the real gap, or above it, gives other strengths, by resonance.", "A separate calculation of its harmonic spectrum, by frozen waves, found no imaginary mode at its own wavevectors."]}, "run_times": {"this_property": ["r²SCAN+rVV10 finite-difference Γ-point phonons with their ground state (32 atoms, 45 k-points): 12 min on 16 vCPUs (AMD EPYC).", "r²SCAN DFPT permittivity and Born charges with their ground state (32 atoms, 45 k-points, further k-points of its own for the field's response): 54 s on 16 vCPUs (AMD EPYC).", "r²SCAN DFPT Raman tensors and χ⁽²⁾ with their ground state (32 atoms, 50 k-points, further k-points of its own for the field's response): 4.0 min on 16 vCPUs (AMD EPYC).", "Together these used 4.5 vCPU-hours."]}}